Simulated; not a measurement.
{"formula": "Cd2PdF8", "space_group": "C2/m", "property": "effective masses", "method": {"name": "r²SCAN without spin–orbit coupling or phonons, as the bare bands' conductivity masses, averaged over each edge's carriers at 300 K", "program": "The DFT code and BoltzTraP2 26.3.1"}, "notes": ["A carrier's mass is the harmonic mean over directions.", "The distance to the next band is the least at one k-point, among the states within 0.1 eV of the edge.", "Values are capped at 50 mₑ. A heavier mass is only rough, and the interpolation's noise can make it far too light.", "Coordinates of k are in the reciprocal axes of the conventional cell.", "The remaining notes are on the crystal's structure and ground state.", "In our tests on compounds of Rh, Ir, Pd, Pt or Au with oxygen or a halogen, the gap in r²SCAN was typically 30 to 50% narrower than HSE06's, which may itself be too wide."], "caution": "Some of these results are doubtful; see the notes after them.", "structure": {"cell": {"a": 9.502, "b": 7.173, "c": 4.421, "beta": 98.71}, "sites": [["Cd", "4i", 0.3541, 0, 0.1892], ["Pd", "2a", 0, 0, 0], ["F", "4i", 0.1429, 0, 0.3531], ["F", "4i", 0.4081, 0, 0.7127], ["F", "8j", 0.1213, 0.1844, 0.8583]], "relaxed_in": "r²SCAN", "starting_structure": "a calculated one from the Alexandria database"}, "values": {"electron_mass_mₑ": 6.0, "electron_masses_by_direction_mₑ": {"along b": 3.1, "along a": 5.7, "normal to the ab plane": "over 50"}, "electron_density_of_states_mass_mₑ": 9.1, "effective_density_of_conduction_states_at_300_K_per_cm3": 6.9e+20, "conduction_bottom_at": "zone-boundary point k = (0, 0, 0.5)", "distance_to_the_next_conduction_band_eV": 0.19, "hole_mass_mₑ": 4.8, "hole_masses_by_direction_mₑ": {"at 18° from [101]": 2.6, "at 22° from [10−1]": 5.6, "along b": 17}, "hole_density_of_states_mass_mₑ": 10, "effective_density_of_valence_states_at_300_K_per_cm3": 8e+20, "valence_top_at": "Γ", "distance_to_the_next_valence_band_eV": 0.02}, "ground_state": {"method": "r²SCAN", "program": "dft", "energy_above_hull_meV_per_atom": 41, "magnetic_order": "none"}, "notes_on_the_results": {"notes": ["Electrons, whose edge lies at the zone-boundary point k = (0, 0, 0.5): 3.12 mₑ along b, 5.73 along a and 390 normal to the ab plane, with a harmonic mean of 6.03. Their density-of-states mass, with all bands and valleys, is 9.12 mₑ. At the edge's own wavevector, the next band lies 0.36 eV higher. Among the states within 0.1 eV of the edge, that vertical distance falls to about 0.19 eV.", "HSE06 puts the valence top near k = (0.4, 0, −0.4), so the holes' masses may differ from these."], "on_the_method": {"known_error": "We have no test on bands as narrow as its electrons' and holes', whose masses depend strongly on the functional, and whose real carriers often hop as small polarons."}}, "run_times": {"this_property": ["r²SCAN single point with band energies, 2 runs (11 atoms, 64 k-points): 21 s (bands at 119 k-points) and 24 s (bands at 113 k-points) on 4 vCPUs (Intel Xeon).", "r²SCAN single point with band energies, 3 runs (11 atoms, 64 k-points): from 18 s (bands at 295 k-points) to 41 s (bands at 320 k-points) on 16 vCPUs (Intel Xeon), summing to 79 s.", "BoltzTraP2, band interpolation and Boltzmann transport (11 atoms, 6 bands, 495 irreducible k-points): 8 s on 4 vCPUs (Intel Xeon).", "Together these used 25 vCPU-minutes."]}}